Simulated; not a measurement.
{"formula": "Ga3O3(PO4)", "space_group": "R3m", "property": "doping limits", "method": {"name": "r²SCAN supercells of the charged native defects, at one k-point, corrected for their size, and set against HSE06's band edges", "program": "VASP 6.6.1, with our DFT code for the band edges and the permittivity, and pydefect 0.10.1 for the correction", "known_error": "Where two crystals' limits differed by 0.75 eV or more, the one with the lower value had reached the higher measured carrier density in 26 of 26 p-type pairs, mostly against three oxides, and 36 of 47 n-type ones, and in wide gaps the limits can be too hopeful by 0.7 eV or more."}, "notes": ["The limits are from vacancies of Ga, P and O; the vacancy of a whole PO₄ ion; interstitial Ga, P and O; the antisites O on Ga, O on P, Ga on O, P on O, P on Ga and Ga on P. Net charges are in brackets, with any spin. With its electrons paired, each is taken at its usual charges, or, if it has none, at growing charges of both signs, up to one that is too great for it, and beyond 4 only as far as its ions' full charges lead. Unpaired electrons are tried where one of those states has a level for them. A listed state needn't be the defect's stable one anywhere in the gap, and at a high charge may include carriers that the host traps beside it. No molecular ion was calculated as an interstitial. The supercell has 88 atoms, and its images lie 10.2 Å apart. There, at one mean-value k-point, away from Γ, VASP relaxed 138 defect structures with PBEsol, and then, with r²SCAN, each defect's best at each charge that it held. A relaxation stops, often at its first step in the second functional, once it is predicted to gain under 4 meV more in the first or 8 meV in the second, and that gain is counted. One that runs out of steps may have up to 50 meV left. The size correction (after Kumagai and Oba) uses a static permittivity of 7.6 to 9.4 by axis.", "A limit is the Fermi level at which the first of these native defects costs nothing, and says nothing of whether a dopant dissolves or is shallow.", "The remaining notes are on the crystal's structure and ground state.", "The gap in r²SCAN is typically 20 to 30% too narrow, by our tests."], "caution": "Some of these results are doubtful; see the notes after them.", "values": {"host_band_gap_eV": 5.43, "p_type_limit_above_valence_band_eV": null, "n_type_limit_below_conduction_band_eV": -0.17, "growth_for_these_limits": "the best for each doping"}, "structure": {"cell": {"a": 7.904, "c": 6.739}, "sites": [["Ga", "9b", 0.1299, 0.8701, 0], ["P", "3a", 0, 0, 0.5894], ["O", "3a", 0, 0, 0.8238], ["O", "9b", 0.207, 0.793, 0.772], ["O", "9b", 0.2265, 0.7735, 0.1965]], "relaxed_in": "r²SCAN", "starting_structure": "a measured one from the Crystallography Open Database"}, "ground_state": {"method": "r²SCAN", "program": "our DFT code", "energy_above_hull_meV_per_atom": 0, "magnetic_order": "none"}, "notes_on_the_results": {"notes": ["Aligned by the mean electrostatic potential, HSE06's valence-band top lies 0.85 eV below r²SCAN's, and its conduction-band bottom 0.39 eV above r²SCAN's, whose gap is 4.20 eV with the supercell's settings. The chemical potentials are bounded by the crystal's competing phases, calculated in our DFT code with r²SCAN at 0 K, and by O₂ at 1000 K and 1 bar, with free energies from CODATA and the NIST-JANAF tables. Any lower form of its own formula is ignored.", "p-type limit: not settled, since a calculation gave no energy for P on Ga (2+), which might pin first. The structures that did settle put it at 1.51 eV or more, counted from the valence-band top into the gap. With the Fermi level at that value, the O vacancy (2+) costs nothing. This is with chemical potentials, counted from the elements at 0 K, of −3.57 eV for Ga, −5.93 eV for P and −1.10 eV for O, in equilibrium with O₂ gas at 1000 K and 1 bar and solid Ga₂O₃ from the Materials Project.", "In that growth, with the Fermi level at the valence-band top, the formation energies, in the order in which the donors would pin it, are −3.02 eV for the O vacancy (2+), −3.63 eV for the PO₄ vacancy (3+), −3.39 eV for interstitial Ga (3+), −4.47 eV for Ga on O (5+), −3.70 eV for interstitial P (5+), −1.65 eV for Ga on O (4+, spin 1/2), −0.92 eV for Ga on O (3+), −0.15 eV for P on O (5+), 0.52 eV for interstitial P (4+, spin 1/2), 0.32 eV for the PO₄ vacancy (2+, spin 1/2), 0.77 eV for interstitial Ga (2+, spin 1/2), 3.26 eV for P on O (4+, spin 1/2), 3.89 eV for P on O (3+), 2.70 eV for Ga on O (2+, spin 1/2), 5.58 eV for O on Ga (2+, spin 1/2), 5.61 eV for P on O (2+, spin 1/2), 4.05 eV for interstitial Ga (+), 5.99 eV for Ga on O (+), 6.64 eV for O on Ga (+, spin 1), 7.44 eV for P on O (+) and 8.83 eV for O on P (+). For a lower form of Ga on O (3+), a lower form of P on O (5+), P on O (7+) and P on O (6+) there is only a rough estimate from PBEsol, by which each would pin the Fermi level later. Around the O vacancy (2+), one P atom nearby moves 1.0 Å away from the site, and then has 4 O at 1.49 to 1.64 Å.", "n-type limit: −0.17 eV, counted from the conduction-band bottom into the gap, and so inside the band. Only with the Fermi level there would Ga on P (2−) cost nothing. In a gap this wide, the error in that edge leaves it open whether n-type doping is hindered. This is in the growth that favours n-type doping most, with chemical potentials, counted from the elements at 0 K, of −0.42 eV for Ga, −0.63 eV for P and −3.21 eV for O, in equilibrium with solid GaPO₄ from the Materials Project and solid GaP from the Materials Project.", "In that growth, with the Fermi level at the conduction-band bottom, the formation energies, in the order in which the acceptors would pin it, are 0.34 eV for Ga on P (2−), 1.31 eV for the Ga vacancy (3−), 1.25 eV for interstitial O (2−), 4.31 eV for the P vacancy (5−), 5.72 eV for the P vacancy (4−, spin 1/2), 4.70 eV for Ga on O (3−), 3.75 eV for the Ga vacancy (2−, spin 1/2), 1.90 eV for P on O (−), 6.08 eV for P on O (3−), 6.43 eV for O on Ga (3−), 9.67 eV for O on P (3−), 3.66 eV for interstitial O (−, spin 1/2), 3.72 eV for Ga on P (−, spin 1/2), 3.79 eV for Ga on O (−), 7.69 eV for O on Ga (2−, spin 1/2), 11.33 eV for O on P (2−, spin 1/2), 10.43 eV for O on Ga (−) and 13.55 eV for O on P (−). Where a defect costs more at a greater charge, by these energies it never takes that charge with the Fermi level in the gap. For O on P (5−) and O on P (7−) there is only a rough estimate from PBEsol, by which each would pin the Fermi level later. Ga on P (2−) has 4 O at 1.77 to 1.86 Å, where P had 4 O at 1.52 to 1.58 Å.", "HSE06 often falls short in a gap this wide. DD-RSH-CAM, a hybrid whose exact exchange follows the crystal's screening in r²SCAN, puts the band edges 7.4 eV apart, by our DFT code and without spin–orbit coupling. In oxides that is often 0.5 eV or more too wide. With its edges in place of HSE06's, the same defects would give an n-type limit of 0.38 eV. In our tests on four oxides and nitrides, published n-type limits lay within about 0.2 eV of DD-RSH-CAM's, and three p-type ones between the two hybrids'.", "O on Ga (3+), O on P (3+) and O on P (2+) are left out, since each doesn't hold that charge here, and takes electrons from the valence band or from distant atoms. O on Ga (5−), O on Ga (4−), Ga on O (2−), Ga on P (4−), Ga on P (3−) and P on O (2−) are left out, since each doesn't hold that charge here, and gives electrons to the conduction band or to distant atoms. Whether a defect holds a charge was tested only in PBEsol or r²SCAN, so a state that is left out might be held with the Fermi level between r²SCAN's band edge and HSE06's. The n-type limit lies beyond r²SCAN's own band edge, so such a state could pin the Fermi level sooner. A hole or an electron in a wide orbital that is made of a band's own states is taken to move with that band's edge from r²SCAN to HSE06. The formation energies above include that change, which is 0.39 eV for interstitial P (4+, spin 1/2) and 0.77 eV for P on O (3−)."]}, "run_times": {"this_property": ["Our DFT code, r²SCAN single point (11 atoms, 100 k-points): 9 s on 4 vCPUs (AMD EPYC).", "Our DFT code, HSE06 single point with band energies (11 atoms, 54 k-points, bands at 3 k-points): 27 s on 16 vCPUs (AMD EPYC).", "Our DFT code, r²SCAN single point with band energies (11 atoms, 160 k-points, bands at 4 k-points): 14 s on 4 vCPUs (AMD EPYC).", "Our DFT code, r²SCAN DFPT Γ-point phonons, permittivity and Born charges with their ground state (11 atoms, 100 k-points, further k-points of its own for the field's response): 19 s on 16 vCPUs (AMD EPYC).", "pydefect, finite-size charge corrections, 179 runs: 2 to 4 s each on 4 vCPUs, summing to 7.9 min.", "Our DFT code, r²SCAN DFPT permittivity and Born charges with their ground state (11 atoms, 100 k-points, further k-points of its own for the field's response): 10 s on 16 vCPUs (AMD EPYC).", "Our DFT code, RPA@r²SCAN dielectric matrix at one q-point with its ground state (11 atoms, 4 k-points, 1,091 empty bands, 150 eV screening cutoff): 22 s on 16 vCPUs (AMD EPYC).", "Our DFT code, DD-RSH-CAM single point (11 atoms, 54 k-points): 18 s on 16 vCPUs (AMD EPYC).", "Our DFT code, DD-RSH-CAM's screened stand-in single point with band energies (11 atoms, 54 k-points, bands at 3 k-points): 32 s on 16 vCPUs (AMD EPYC).", "Its runs, timed or not, include those on the perfect crystal, and any on an element, but not those behind its hull of competing phases."]}}